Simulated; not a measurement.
{"formula": "Ge(SeO3)2", "space_group": "P2_1/c", "property": "elastic stiffness", "method": {"name": "r²SCAN, from the stresses under strains of about 1% with the atoms relaxed, at 0 K", "program": "dft", "known_error": "In our tests of r²SCAN on semiconductors and insulators without moments, the bulk modulus was typically 6% from the measured one (167 crystals), and the shear modulus 4%, mostly too high (57)."}, "notes": ["The constants are the independent ones, in Voigt's notation, with x along a and y in the plane of a and b.", "The first three moduli are a polycrystal's, as Hill's means of Reuss's and Voigt's bounds, and they give the sound speeds and the Debye temperature. The hydrostatic bulk modulus is a single crystal's, in the limit of zero pressure. The minimum conductivity is Cahill's estimate of what vibrations alone would carry in the same solid fully disordered, at high temperature, and isn't the crystal's.", "An elastically stable crystal can still have unstable vibrations.", "The remaining notes are on the crystal's structure and ground state.", "The gap in r²SCAN is typically 20 to 30% too narrow, by our tests."], "caution": "Some of these results are doubtful; see the notes after them.", "structure": {"cell": {"a": 5.067, "b": 6.879, "c": 8.83, "beta": 124.1}, "sites": [["Ge", "2a", 0, 0, 0], ["Se", "4e", 0.3106, 0.1727, 0.7964], ["O", "4e", 0.1951, 0.0891, 0.242], ["O", "4e", 0.2882, 0.7128, 0.5872], ["O", "4e", 0.2839, 0.1604, 0.9828]], "relaxed_in": "r²SCAN", "starting_structure": "a calculated one from the Materials Project"}, "values": {"bulk_modulus_GPa": 44.0, "shear_modulus_GPa": 29.2, "young_modulus_GPa": 71.7, "poisson_ratio": 0.23, "elastically_stable": true, "elastic_constants_GPa": {"C11": 159, "C12": 32.4, "C13": 24.3, "C22": 40.8, "C23": 33.6, "C33": 64.9, "C44": 59.5, "C55": 42.7, "C66": 24.0, "C15": 7.4, "C25": 3.2, "C35": 3.5, "C46": 8.1}, "density_g_per_cm3": 4.26, "hydrostatic_bulk_modulus_GPa": 38.6, "bulk_modulus_bounds_GPa": [38.6, 49.5], "shear_modulus_bounds_GPa": [21.5, 36.9], "universal_anisotropy_index": 3.9, "bulk_over_shear_modulus": 1.51, "young_moduli_along_x_y_z_GPa": [133, 20.8, 37.2], "linear_compressibilities_along_x_y_z_per_TPa": [1.71, 19.3, 4.9], "longitudinal_sound_speed_km_per_s": 4.42, "transverse_sound_speed_km_per_s": 2.62, "mean_sound_speed_km_per_s": 2.9, "debye_temperature_K": 357, "minimum_lattice_thermal_conductivity_W_per_m_K": 0.92}, "measured": ["Measured: density 4.336 g/cm³ (α, monoclinic, single crystal, X-ray density from lattice parameters)."], "ground_state": {"method": "r²SCAN", "program": "dft", "energy_above_hull_meV_per_atom": 0, "magnetic_order": "none"}, "notes_on_the_results": {"notes": ["The crystal is so anisotropic that its polycrystal's shear modulus, and what follows from that, is only a rough guide."]}, "run_times": {"this_property": ["r²SCAN relaxation in a fixed cell for the elastic constants, 9 runs (18 atoms, 72 k-points): from 7 s (2 steps) to 22 s (6 steps) on 16 vCPUs (AMD EPYC), summing to 2.5 min."]}}